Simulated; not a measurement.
{"guest": "C", "face": "Ru(10-15)", "about": "C in place of Ru, from the face inwards. That bears on whether it gathers at the face of a growing film of Ru, or is buried in it. The face was cut from the crystal with a = 2.71, c = 4.28 Å. It has narrow (0001) terraces, between steps of both close-packed sorts.", "method": "Plane-wave PAW DFT in VASP 6.6.1, with its usual datasets at 450 eV. rev-vdW-DF2 made the structures, from the proposals of the learned potential PET-MAD. RPBE, BEEF-vdW and r²SCAN+rVV10 are single points on those, with all lengths scaled to each one's own lattice. The face is an ideal one, in a small cell with no other defect, and energies are electronic unless they say otherwise. The slab is Ru78, 9.6 Å thick with its lowest 21 atoms held, in a cell of 1.01 nm² by 23.3 Å. Its k-mesh is 2×3 shifted for structures and 3×4 shifted for energies, which are extrapolated from a Gaussian smearing of 0.2 eV, and have a dipole correction. The slab's runs have no spin, and each state was tested for a magnet from one start in rev-vdW-DF2. Against rev-vdW-DF2's, lengths are +0.9% in RPBE, +0.8% in BEEF-vdW, -0.3% in r²SCAN+rVV10. The guest is counted from CH4 less 2 H2, in the gas, and the atom that it replaces from solid Ru.", "search": "One Ru atom was replaced in each of 4 of its planes. At each site, PET-MAD relaxed 32 starts up to 1.5 Å off the site, and DFT the lowest one or two that stayed within 2.4 Å of it and left the other atoms on theirs. Any structure in which whole planes of the film had slid was set aside, even if lower, since these values are for the unfaulted film. The guest may be lower between the atoms, on top of the face, or where a neighbour has filled the site, none of which is sought here, and nor is any barrier.", "known_errors": ["Our check against measurements, mostly quoted ones, had only lone atoms in pure metals, with no halogen and only two on a lattice site. It added the interstitials' zero-point energies. For the deepest H's energy against the enthalpy of solution in the bulk, in 14 cases (H), rev-vdW-DF2 was off by a mean 0.11 eV (24% of their mean size), and by 21% in the changes between them, which met our mark. The first figure is 42% in RPBE, 52% in BEEF-vdW and 23% in r²SCAN+rVV10. For the face's state against the deepest, beside the enthalpy of segregation, in 15 cases (C, S, Si and H), rev-vdW-DF2 was off by a mean 0.29 eV (23% of their mean size), and by 56% in the changes between them, which missed our mark. The first figure is 25% in RPBE, 25% in BEEF-vdW and 30% in r²SCAN+rVV10. Those on a lattice site were off by 0.70 eV (50%) and 0.75 eV (79%), against measurements that we had marked beforehand as weak.", "In random samples, the differences between a case's states and tops moved by a mean 0.01 eV (1% of their mean size) and at most 0.10 eV, in 174 cases, with two more k-points each way in rev-vdW-DF2. Lone atoms' formation energies then moved by a mean 0.01 eV (1% of their mean size) and at most 0.14 eV, in 171 cases. The Bader charges' grid wasn't tested.", "Our DFT code, a second code with its own datasets, differed on the energies between states and tops by a mean 0.02 eV (1% of their mean size) and at most 0.14 eV, in 122 cases, and in r²SCAN+rVV10 by a mean 0.02 eV (1% of their mean size) and at most 0.15 eV, in 122 cases. It didn't repeat the formation energies.", "On lattice sites, a larger slab moved those differences in rev-vdW-DF2 by a mean 0.11 eV (13% of their mean size) and at most 0.53 eV, in 18 cases, and the formation energies by a mean 0.09 eV (5% of their mean size) and at most 0.59 eV, in 20 cases.", "Between the atoms, a larger slab moved those differences in rev-vdW-DF2 by a mean 0.08 eV (4% of their mean size) and at most 0.37 eV, in 9 cases, and the formation energies by a mean 0.05 eV (4% of their mean size) and at most 0.20 eV, in 9 cases.", "With three times the starts, on the same potential, 1 of 119 states and 1 of 15 tops were new or over 0.05 eV lower."], "sites": [{"site_under_the_outermost_atoms_Å": 0.0, "the_guest_lies": "beside or over the vacancy, rather than in it", "formation_energy_eV": {"rev-vdW-DF2": 1.98, "RPBE": 2.39, "BEEF-vdW": 2.12, "r²SCAN+rVV10": 2.15, "range": "0.41 eV, 19% of their mean size", "signs": "agree"}, "energy_over_that_at_3.9_Å_eV": {"rev-vdW-DF2": -2.3, "RPBE": -1.99, "BEEF-vdW": -2.17, "r²SCAN+rVV10": -2.35, "range": "0.36 eV, 16% of their mean size", "signs": "agree"}, "in_rev-vdW-DF2": {"move_off_the_site_Å": 0.81, "height_over_the_clean_face's_outermost_atoms_Å": -0.75, "nearest_neighbours_Å": {"Ru": [1.98, 2.01, 2.02]}, "bader_charge_e": -0.66, "largest_move_of_a_film_atom_Å": 0.08, "it_and_its_neighbours_Å": "C 0.00 0.00 -0.75; Ru 1.01 0.11 -2.45; Ru -1.39 1.22 -1.55; Ru -1.09 -1.49 -1.55"}}, {"site_under_the_outermost_atoms_Å": 0.8, "the_guest_lies": "beside or over the vacancy, rather than in it", "formation_energy_eV": {"rev-vdW-DF2": 3.19, "RPBE": 3.51, "BEEF-vdW": 3.25, "r²SCAN+rVV10": 3.45, "range": "0.32 eV, 10% of their mean size", "signs": "agree"}, "energy_over_that_at_3.9_Å_eV": {"rev-vdW-DF2": -1.09, "RPBE": -0.87, "BEEF-vdW": -1.03, "r²SCAN+rVV10": -1.05, "range": "0.22 eV, 22% of their mean size", "signs": "agree"}, "in_rev-vdW-DF2": {"move_off_the_site_Å": 0.94, "height_over_the_clean_face's_outermost_atoms_Å": -1.15, "nearest_neighbours_Å": {"Ru": [2.05, 2.09, 2.11, 2.14, 2.22]}, "bader_charge_e": -0.67, "largest_move_of_a_film_atom_Å": 0.64, "it_and_its_neighbours_Å": "C 0.00 0.00 -1.15; Ru -1.74 -0.04 -0.07; Ru -0.29 2.04 -0.76; Ru 1.97 0.71 -1.43; Ru -1.61 0.36 -2.51; Ru 0.67 -0.77 -3.12"}}, {"site_under_the_outermost_atoms_Å": 2.3, "the_guest_lies": "beside or over the vacancy, rather than in it", "formation_energy_eV": {"rev-vdW-DF2": 2.98, "RPBE": 3.11, "BEEF-vdW": 3.05, "r²SCAN+rVV10": 3.06, "range": "0.13 eV, 4% of their mean size", "signs": "agree"}, "energy_over_that_at_3.9_Å_eV": {"rev-vdW-DF2": -1.3, "RPBE": -1.27, "BEEF-vdW": -1.24, "r²SCAN+rVV10": -1.44, "range": "0.20 eV, 15% of their mean size", "signs": "agree"}, "in_rev-vdW-DF2": {"move_off_the_site_Å": 2.34, "height_over_the_clean_face's_outermost_atoms_Å": -0.34, "nearest_neighbours_Å": {"Ru": [1.97, 1.97, 2.0, 2.0]}, "bader_charge_e": -0.67, "largest_move_of_a_film_atom_Å": 0.08, "it_and_its_neighbours_Å": "C 0.00 0.00 -0.34; Ru 1.22 1.54 -0.15; Ru 1.52 -1.24 -0.15; Ru -1.08 1.28 -1.44; Ru -0.77 -1.48 -1.44"}}, {"site_under_the_outermost_atoms_Å": 3.9, "the_guest_lies": "beside or over the vacancy, rather than in it", "formation_energy_eV": {"rev-vdW-DF2": 4.28, "RPBE": 4.38, "BEEF-vdW": 4.28, "r²SCAN+rVV10": 4.5, "range": "0.22 eV, 5% of their mean size", "signs": "agree"}, "in_rev-vdW-DF2": {"move_off_the_site_Å": 1.82, "height_over_the_clean_face's_outermost_atoms_Å": -2.37, "nearest_neighbours_Å": {"Ru": [1.98, 1.98, 1.99, 1.99, 2.06]}, "bader_charge_e": -0.68, "largest_move_of_a_film_atom_Å": 0.13, "it_and_its_neighbours_Å": "C 0.00 0.00 -2.37; Ru 1.21 -1.32 -1.54; Ru 0.90 1.55 -1.54; Ru -1.04 -1.52 -3.13; Ru -1.35 1.26 -3.13; Ru -1.28 -0.14 -0.76"}}], "run_times": ["rev-vdW-DF2 single points on a crystal at several volumes in VASP (2 atoms): 370 s on 16 vCPUs (AMD EPYC).", "RPBE single points on a crystal at several volumes in VASP (2 atoms): 45 s on 16 vCPUs (AMD EPYC).", "BEEF-vdW single points on a crystal at several volumes in VASP (2 atoms): 384 s on 16 vCPUs (AMD EPYC).", "r²SCAN+rVV10 single points on a crystal at several volumes in VASP (2 atoms): 132 s on 16 vCPUs (AMD EPYC).", "a search with the learned potential PET-MAD, 5 runs (78 atoms): 61 to 120 s each on 16 vCPUs (AMD EPYC).", "rev-vdW-DF2 relaxation of a slab in VASP, with the learned potential PET-MAD choosing the steps, 10 runs (78 atoms): 1,396 to 2,602 s each on 16 vCPUs (AMD EPYC, Intel Xeon).", "rev-vdW-DF2 single point on a slab in VASP, with Bader's charges by critic2, 7 runs (78 atoms): 1,188 to 2,813 s each on 16 vCPUs (AMD EPYC, Intel Xeon).", "RPBE, BEEF-vdW and r²SCAN+rVV10 single points on a slab in VASP, 5 runs (78 atoms): 6,258 to 14,635 s each on 16 vCPUs (AMD EPYC, Intel Xeon).", "rev-vdW-DF2 test for spin in VASP, 5 runs (78 atoms): 2,540 to 4,092 s each on 16 vCPUs (AMD EPYC, Intel Xeon).", "rev-vdW-DF2 relaxation of a molecule, and its single points in four functionals, in VASP, 2 runs (2 to 5 atoms): 132 to 153 s each on 16 vCPUs (AMD EPYC)."]}